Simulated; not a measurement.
{"material": "amorphous Mg₀.₇Hf₀.₃O₁.₃ on Si", "family": "amorphous insulators on silicon, germanium and other cubic channels", "design": {"channel": "Si", "host": "Mg", "guest": "Hf", "share": 0.3, "nitrogen": 0}, "what": "band alignment of amorphous Mg₀.₇Hf₀.₃O₁.₃ and Si(001), as the mean of 10 stacks", "method": "A stack is periodic, with two abrupt interfaces on Si(001), and has no native oxide, interlayer, hydrogen or fixed charge. The insulator has just enough extra anions to take the electrons of the faces' cut bonds. The insulator was melted and quenched between the faces by the learned potential PET-MAD, with every mass set to 25 u, under restraints that keep the channel whole, its back bonds free of anions, the anions apart and the film unpolarised. Then r²SCAN relaxed it for up to about eight steps at one k-point, with the channel's inner planes held, and lined up the two sides by the potentials at their atoms. The insulator's edges are medians over 6 cells of the glass alone, which PET-MAD quenched and r²SCAN relaxed. They are from PBE0 with 1/ε∞ of exact exchange, in one snapshot of PET-MAD's zero-point and 300 K vibrations. The channel's edges are HSE06's at r²SCAN's lattice, with the valence edge raised as spin–orbit coupling raises r²SCAN's. The code is our DFT code, but for the channel's lattice and spin–orbit shift and the glass's ε∞, which are VASP's. The optical permittivity is from r²SCAN in VASP.", "check_against_measurements": {"summary": "This method failed its check, against internal photoemission from one group on 12 channels and photoemission from seven groups on silicon. Between channels, a change in the insulator's conduction edge over the channel's valence edge was 0.68 eV off (root mean square), where 0.5 was allowed and predicting no change gives 0.70. A change of insulator was 0.69 eV off for electrons, against 0.64, and 0.87 for holes, against 0.92. Without silica, both were about twice as far off as predicting no change. Against internal photoemission, the conduction edges of insulators other than silica lay 0.5 eV too low on silicon, on average, and 0.5 eV too high on germanium. Barriers for holes were 0.7 eV too high on average, and Al₂O₃'s and HfO₂'s on silicon 0.9 to 2.3 eV too high. Nine of the alloy channels weren't compared, SiGe among them. The channel's gap, which the barrier for electrons subtracts, is unchecked, as are the density, the permittivity and the bonds.", "properties": {}}, "caveats": ["The potential feels no long-range field, and it sets where the ions near the interface end up, and so the interface's dipole. Melting eight pairs again in r²SCAN moved their mean barriers by up to 0.7 eV, and the standard errors leave that out.", "A stack has a gap if r²SCAN gives it over 0.3 eV at its one k-point. The others are averaged in, and the mean is unsound if they are the majority.", "By our own rule, a cell is partly crystallised if its cations' strongest Bragg peak is over half a perfect crystal's. Glassy ones have 0.15 to 0.4 of it, and some lie between.", "The hybrid's gaps of these glasses can miss those of real films by about 2 eV either way. Silica's is 9.9 eV against a measured 8.9 (Afanas'ev and Stesmans, 2000)."], "against_photoemission": "This very pair wasn't compared. In the check's MgO on Si, the insulator's conduction edge over the channel's valence edge is 0.80 eV below one group's measured value, and the barrier for holes is 0.31 eV above what follows from that group's gap of the insulator. This design may miss by another amount.", "percent_of_stacks_with_a_gap": 90.0, "channel_gap_ev": 1.117, "values": {"electron_barrier_ev": 1.671, "hole_barrier_ev": 3.21, "insulator_gap_ev": 5.998, "density_g_cm3": 5.459, "optical_permittivity": 3.3}, "standard_errors_of_sampling": {"electron_barrier_ev": 0.085, "hole_barrier_ev": 0.092, "insulator_gap_ev": 0.057, "density_g_cm3": 0.02, "optical_permittivity": 0.01}, "standard_deviation_between_stacks_ev": 0.238, "with_the_glass_edges_from": {"r2scan": {"electron_barrier_ev": 1.055, "hole_barrier_ev": 1.881}, "hse06": {"electron_barrier_ev": 1.272, "hole_barrier_ev": 2.647}, "dielectric_dependent_pbe0_at_rest": {"electron_barrier_ev": 1.766, "hole_barrier_ev": 3.378}}, "partly_crystallised_but_counted_with_the_rest": {"stacks": "0 of 10", "cells_of_the_glass": "0 of 6"}, "definitions": "The barrier for holes is the channel's valence edge less the insulator's, and that for electrons is the insulator's conduction edge less the channel's. By our own rule, the glass's valence edge passes over one filled level for every 20 anions, which in oxides usually puts it 0.2 to 0.7 eV under the highest, and with nitrogen can put it further. Its conduction edge passes over up to as many empty levels that are spread over fewer than ten atoms.", "run_times": ["r²SCAN and HSE06 on the channel's crystal in our DFT code (8 atoms): 26 s on 16 vCPUs (Intel Xeon).", "melt, quench and vibrations of the glass with PET-MAD, 6 runs (115 atoms): 2,476 to 5,601 s each on 4 vCPUs (AMD EPYC).", "r²SCAN relaxation of the glass in our DFT code, 6 runs (115 atoms): 113 to 581 s each on 16 vCPUs (AMD EPYC, Intel Xeon).", "levels of the glass in our DFT code, once with HSE06 and twice with dielectric-dependent PBE0, 6 runs (115 atoms): 352 to 670 s each on 16 vCPUs (AMD EPYC, Intel Xeon).", "melt and quench of the insulator on the channel with PET-MAD, 10 runs (233 atoms): 897 to 1,316 s each on 16 vCPUs (AMD EPYC, Intel Xeon).", "r²SCAN relaxation of the stack in our DFT code, 10 runs (233 atoms): 163 to 387 s each on 16 vCPUs (AMD EPYC, Intel Xeon)."]}